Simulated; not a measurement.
{"fragment": "H", "formula": "H", "covered_by": "(EtCp)*, 4 in the cell, or 2.4 a nm²", "abbreviations": {"EtCp": "ethylcyclopentadienyl, C7H9"}, "face": "Ru(10-15)", "about": "Part of a network of reactions for the thermal atomic layer deposition of Ru on itself. The slab was cut from the crystal at rev-vdW-DF2's lattice (a = 2.711, c = 4.276 Å), and is 7.2 Å thick, with its lowest 50% of atoms held. It has narrow (0001) terraces, between steps of both close-packed sorts. In rev-vdW-DF2's tests of this slab with Cl, CO and an adatom, a finer k-mesh than the energies' moved an energy of adsorption by up to 0.01 eV (0.6%), a wider cell (where the site was the same) by 0.01 eV (0.6%), and more held layers by 0.13 eV (7.0%), where the percentages are of those energies' mean size.", "method": "Plane-wave PAW DFT in our DFT code. rev-vdW-DF2 made the structures and vibrations, from starts that learned potentials proposed, and r²SCAN+rVV10, optB88-vdW and RPBE are single points on those structures. optB88-vdW is close kin to rev-vdW-DF2, so their agreement shows little. RPBE has no dispersion, so it binds large fragments too weakly, to the slab and to each other. A star marks what is adsorbed. Energies are electronic, with no zero-point energy unless they say so. PET-MAD ran with D3 dispersion. The slab is Ru100, with its lowest 50 atoms held, in a cell of 1.69 nm² by 25 Å, with a dipole correction. Its k-mesh is 2×2 shifted for structures and 2×2 shifted for energies, which are extrapolated from a Gaussian smearing of 0.2 eV. Each energy had a search for lower electronic states. rev-vdW-DF2's also tested for a magnet, and the other methods have spin only where it found one. In a bond or a structure the slab's atoms are marked (s) and the layer's (l), and z is from the slab's highest atom under the layer alone. Atoms count as bonded within 1.22 times the sum of their covalent radii plus 0.1 Å, and hollows of different stacking aren't told apart. Wavenumbers are with the slab held still, so by the reduced mass the stretch of a bond to one of its atoms is too low, by up to about half where that atom is much the lighter. The layer is held still too, so the stretch of a heavy atom's bond to one of its light atoms can be several times too low. The layer's copies are spectators, and whatever the equation names is added to them. Every structure has that same count, which stay whole on the slab but are arranged anew, and its energy is taken against the layer alone, as its own search arranged it, which needn't be the lowest way. What is added can squeeze the spectators into the rest of a small cell, which can cost more than on a wide face at this coverage. Only a metal atom that is added, bare or in a complex, may bond to spectators, and not if one of its ligands is their like. Any other bond to one counts as another species, and so as another step. Whether such a layer would form, or last at a process's temperature, isn't tested here.", "the_layer_alone_in_rev-vdW-DF2": {"copies_by_their_bonds": {"C to 1 Ru (×5)": 3, "C to 1 Ru (×4); C to 2 Ru": 1}}, "known_errors": ["Against 9 binding energies of H, O and small molecules on Ru, Rh and Ir, derived from measurements, the mean absolute error was 0.33 eV (29% of the mean size) in rev-vdW-DF2, 0.49 (43%) in r²SCAN+rVV10, 0.33 (29%) in optB88-vdW and 0.29 (25%) in RPBE. In rev-vdW-DF2, all of them were too strong. RPBE's error is mostly that of NH₃ and two alkanes, which it binds too weakly or not at all. In rev-vdW-DF2, 7 differences between them of over 0.2 eV (0.61 on average) were 25% off, and 100% had the right sign. So rev-vdW-DF2 missed our pass mark (0.2 eV and 25%, with differences under 50% off and 85% right in sign). Trends between faces are barely tested. No measured case had a halogen, a precursor or a large ligand, or was on Mo or a compound.", "That check is of clean faces. Among spectators only two values were checked, water's binding among O on Ru and CO's barrier to burning among O on Rh (with 0.44 of a layer, against the measured 0.5), and the mean absolute error was 0.18 eV (20% of the mean size) in rev-vdW-DF2, 0.33 (37%) in r²SCAN+rVV10, 0.18 (21%) in optB88-vdW and 0.27 (30%) in RPBE. These are too few for a pass.", "A lower arrangement may exist. A fragment that is no step's reactant has seldom had such a start.", "Of 161 random states and tops on covered faces, a search twice as long from another seed found one lower by over 0.1 eV for 29 (18%), by 1.12 eV at most, and only a higher one for 25. It found one for 1 of the 2 that had none.", "In 14 random cases with no spin in the narrower cells, VASP's r²SCAN+rVV10 gave the saddles' heights over their two ends within 0.008 eV of this program's on average (1.0% of their mean size), and 0.04 eV at worst."], "search": "The learned potential PET-MAD relaxed 66 starts, and then 48 changes to the lowest. Some were set aside, as a spectator broke up (6 starts); it bonded to a spectator (4 starts). Another learned potential relaxed the lowest again. DFT relaxed 4 of the proposed structures.", "reaction": "0.5 H2(g) → H*", "its_energy_eV": {"covered": {"rev-vdW-DF2": -0.52, "r²SCAN+rVV10": -0.62, "optB88-vdW": -0.46, "RPBE": -0.32, "range": "0.30 eV, 62% of their mean size (0.16 eV without RPBE)", "signs": "agree"}, "clean": {"rev-vdW-DF2": -0.64, "r²SCAN+rVV10": -0.76, "optB88-vdW": -0.61, "RPBE": -0.53}}, "rise_from_the_clean_face_eV": {"rev-vdW-DF2": 0.12, "r²SCAN+rVV10": 0.14, "optB88-vdW": 0.15, "RPBE": 0.21, "range": "0.09 eV, 58% of their mean size (0.03 eV without RPBE)", "signs": "agree"}, "in_rev-vdW-DF2": {"bonded": "H to 3 Ru", "bonded_on_the_clean_face": "H to 2 Ru", "bonds_to_the_slab_Å": {"H1–Ru(s)": [1.88, 1.89, 1.9]}, "bader_charge_e": -0.26, "work_function_eV": {"the_layer_alone": 3.58, "with_it": 3.57}, "wavenumbers_cm-1": "774 803 1170", "to_the_nearest_spectators_Å": ["H1–H(l) 2.20", "H1–H(l) 2.91", "H1–H(l) 3.04"], "structure_Å": "H1 0.00 0.00 -0.05; Ru(s) 1.02 0.56 -1.56; Ru(s) -1.60 0.66 -0.81; Ru(s) -0.33 -1.69 -0.80; H(l) 0.82 0.94 1.76; H(l) -0.20 -2.12 1.93; H(l) -1.32 2.19 1.58"}, "notes": ["Some of the clean face's values are from a cell of another width."], "run_times": ["a search for a fragment's layers with the learned potential PET-MAD (260 atoms): 8,901 s on 16 vCPUs (AMD EPYC).", "anneals by molecular dynamics, and relaxations with a learned potential, and not DFT (164 atoms): 139 s on one shared H100.", "relaxations with a learned potential, and not DFT, 2 runs (164 to 165 atoms): 2 to 3 s each on one shared H100.", "rev-vdW-DF2 relaxation of a slab in our DFT code, 8 runs (164 to 165 atoms): 218 to 3,015 s each on 16 vCPUs (AMD EPYC, Intel Xeon).", "rev-vdW-DF2 single point on a slab in our DFT code, with a search for lower electronic states, 5 runs (164 to 165 atoms): 367 to 1,715 s each on 16 vCPUs (AMD EPYC, Intel Xeon).", "a search for a fragment's poses with the learned potential PET-MAD (101 atoms): 103 s on 16 vCPUs (AMD EPYC).", "a search for a fragment's poses among spectators with the learned potential PET-MAD (165 atoms): 1,274 s on 16 vCPUs (Intel Xeon).", "r²SCAN+rVV10 single point on a slab in our DFT code, with a search for lower electronic states, 2 runs (164 to 165 atoms): 616 to 684 s each on 16 vCPUs (Intel Xeon).", "optB88-vdW single point on a slab in our DFT code, with a search for lower electronic states, 2 runs (164 to 165 atoms): 103 to 176 s each on 16 vCPUs (Intel Xeon).", "RPBE single point on a slab in our DFT code, with a search for lower electronic states, 2 runs (164 to 165 atoms): 86 to 178 s each on 16 vCPUs (Intel Xeon).", "rev-vdW-DF2 force constants of an adsorbate by finite differences in our DFT code (165 atoms): 479 s on 16 vCPUs (Intel Xeon)."]}